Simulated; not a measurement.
{"formula": "MoCrCo2", "space_group": "Fm-3m", "property": "magnetocrystalline anisotropy and orbital moments", "method": {"name": "r²SCAN with spin–orbit coupling, by second variation with a local stand-in for r²SCAN's exchange–correlation kernel in the spins' response", "program": "dft", "known_error": "We haven't tested its orbital moments against measurements."}, "notes": ["These values belong to the calculated collinear order, which may well not be the real one, and another order would have others.", "Orbital moments are means over a site's atoms, within atomic spheres, in second variation, and positive where parallel to the atom's spin.", "The finest k-mesh has 729 points, with 41 empty bands and a smearing of 0.1 eV.", "The remaining notes are on the crystal's structure and ground state.", "r²SCAN puts the magnetic metals Cr, Fe and Co too low in energy beside many of their compounds, so one that has been made can seem unstable, most of all where that element is among its competing phases.", "r²SCAN can give a metal moments that are too large, or that the real one lacks, and can choose the wrong order."], "caution": "The crystal's structure or ground state is in some doubt; see the notes after the results.", "values": {"anisotropy_constant_MJ_per_m3": null, "spin_magnetisation_T": 1.37, "orbital_moments_μB": {"spins along a": {"Mo": -0.011, "Cr": -0.019, "Co": 0.047}}}, "structure": {"cell": {"a": 5.867}, "sites": [["Mo", "4a", 0, 0, 0], ["Cr", "4b", 0.5, 0.5, 0.5], ["Co", "8c", 0.25, 0.25, 0.25]], "relaxed_in": "r²SCAN", "starting_structure": "a calculated one from the Alexandria database"}, "ground_state": {"method": "r²SCAN", "program": "dft", "energy_above_hull_meV_per_atom": 117, "magnetic_order": "ferromagnetic"}, "notes_on_the_results": {"notes": ["Spin–orbit coupling is added to the collinear state by second variation. In r²SCAN the spin moments within atomic spheres are Mo 0.20, Cr 2.61, Co 1.53 μB.", "The crystal and its order are cubic, so to second order in the coupling no direction is favoured. The fourth-order constant that is left isn't calculated. In a metal it is usually some hundredths of a MJ/m³, but can be much more where an atom has a large orbital moment.", "The remaining notes are on the crystal's structure and ground state.", "The crystal's relaxation moved far from the starting structure.", "The crystal's relaxation began in space group I4/mmm with 4 atoms in the primitive cell, and ended within 0.03 Å of the higher symmetry of space group Fm-3m."]}, "run_times": {"this_property": ["r²SCAN single point with force-theorem magnetic anisotropy (4 atoms, 9×9×9 k-mesh, spin-polarised): 25 s on 4 vCPUs (Intel Xeon)."]}}